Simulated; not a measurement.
{"formula": "Ag2ZnFeF7", "space_group": "Imma", "property": "surface energy and band edges", "of": {"face": "(1 0 1)", "terminations": ["2 F, with 2 F at 0.54 Å and AgZn2Fe at 1.21 Å beneath it as cut", "2 F, with F at 0.28 Å beneath it as cut"]}, "method": {"name": "r²SCAN+U (U = 2.5 eV on Fe) on a slab, with HSE06 for the band edges that are marked so", "program": "dft", "known_error": "Magnets with a gap are untested, and on ten faces of other crystals ionisation energies were on average 0.8 eV too low in r²SCAN and 0.4 eV off in HSE06, and up to 1.7 and 1.1 too low. No slab in those tests had a U."}, "notes": ["The slab was started in the crystal's magnetic order, and no other was tried at the face.", "The band edges are the crystal's own, and leave out the face's states in the gap, which either side may hold.", "The moments are sizes, for each element's outermost atoms, however deep those lie. Each is within a sphere whose radius is about 0.4 of its atom's shortest bond, so a change in that bond at the face changes the value by that alone.", "The cut breaks 10.9 Ag–F (2.29 to 2.62 Å), 3.6 Zn–F (2.04 Å) and 1.8 Fe–F (1.96 Å) bonds per nm², besides 7.2 Ag–F (2.83 Å) contacts, for the two new faces together.", "The slab's two sides differ, so its energy and stress are their means, and any pair of numbers is in the order of the terminations.", "With a U, the d or f electrons at a face may have several states, and no other was sought.", "The slab is bare and stoichiometric. A learned potential (PET-OMat) chose its cut and starting positions, from which r²SCAN+U relaxed it, with its middle held. A reconstruction may have been missed.", "The remaining notes are on the crystal's structure and ground state.", "In our tests on five chlorides and bromides, the gap in r²SCAN with a U was up to 1.5 eV too narrow. We have tested no fluoride, whose gap may be several eV too narrow.", "r²SCAN+U can choose the wrong magnetic order, or give one to a crystal that really has none."], "caution": "Some of these results are doubtful; see the notes after them.", "structure": {"cell": {"a": 7.467, "b": 10.398, "c": 7.572}, "sites": [["Ag", "4a", 0, 0, 0], ["Ag", "4c", 0.25, 0.25, 0.25], ["Zn", "4b", 0, 0, 0.5], ["Fe", "4d", 0.25, 0.25, 0.75], ["F", "4e", 0, 0.25, 0.8297], ["F", "8h", 0, 0.0965, 0.2723], ["F", "16j", 0.2012, 0.1205, 0.5759]], "relaxed_in": "r²SCAN+U (U = 2.5 eV on Fe)", "starting_structure": "a guess, made by putting other elements into another crystal's structure, and relaxing or resizing it with learned potentials", "slab": {"atoms": 66, "thickness_A": 16.0, "surface_cell": {"a": 7.44, "b": 7.44, "gamma": 91.3}}}, "values": {"mean_surface_energy_J_per_m2": 0.65, "ionisation_energy_eV": [6.63, 6.49], "electron_affinity_eV": [5.1, 4.95], "ionisation_energy_hse06_eV": [7.68, 7.49], "electron_affinity_hse06_eV": [4.74, 4.55], "empty_surface_states_below_conduction_bottom_eV": 0.15, "mean_tensile_surface_stress_averaged_over_directions_N_per_m": 0.4, "outer_atoms_move_out_from_slab_middle_A": [{"F": 0.25}, {"F": -0.17}], "moment_within_spheres_of_topmost_atoms_μB": [{"Fe": 3.97}, {"Fe": 4.02}], "their_moment_within_spheres_in_the_crystal_μB": [{"Fe": 4.06}, {"Fe": 4.06}]}, "ground_state": {"method": "r²SCAN+U", "program": "dft", "energy_above_hull_meV_per_atom": 9, "magnetic_order": "antiferromagnetic"}, "notes_on_the_results": {"notes": ["Relaxing moves Ag atoms by up to 2.4 Å, so the values are of a face that has rearranged, and may no longer end as it was cut."]}, "run_times": {"this_property": ["The learned potential PET-OMat, first guess at the structure, which DFT may not use (22 atoms): 10 s on 4 vCPUs (AMD EPYC).", "The learned potential PET-OMat, screening and relaxations of candidate slabs, 5 runs: from 1.9 min (at most 96 atoms, 1 face) to 6.5 min (at most 96 atoms, 11 faces) on 16 vCPUs, summing to 18 min.", "r²SCAN+U relaxation in a fixed cell, 6 runs (spin-polarised, cell with vacuum): from 1.7 min (44 atoms, 9 k-points, 7 steps) to 15 min (132 atoms, 6 k-points, 7 steps) on 16 vCPUs, summing to 32 min.", "r²SCAN+U single point, 26 runs (spin-polarised): from 6 s (22 atoms, 45 k-points) to 19 min (66 atoms, 64 k-points, cell with vacuum) on 16 vCPUs, summing to 1.8 h.", "r²SCAN+U single point, 2 runs (22 atoms, 36 k-points, spin-polarised): 55 to 59 s each on 4 vCPUs (Intel Xeon).", "r²SCAN+U single point (132 atoms, 40 k-points, spin-polarised, cell with vacuum): 36 min on 32 vCPUs (Intel Xeon).", "r²SCAN+U single point with band energies, 3 runs (spin-polarised, cell with vacuum): from 3.1 min (66 atoms, 9 k-points, bands at 13 k-points) to 15 min (132 atoms, 6 k-points, bands at 17 k-points) on 16 vCPUs (Intel Xeon), summing to 24 min.", "r²SCAN+U single point with band energies (22 atoms, 3×3×3 k-mesh, bands at 1 k-point, spin-polarised): 35 s on 4 vCPUs (Intel Xeon).", "HSE06 single point with band energies (22 atoms, 3×3×3 k-mesh, bands at 4 k-points, spin-polarised): 32 s on 16 vCPUs (AMD EPYC).", "HSE06 single point, 3 runs (spin-polarised, cell with vacuum): from 72 s to 2.4 min (both of those: 44 atoms, 4 k-points) on 16 vCPUs, summing to 5.9 min.", "Together these used 70 vCPU-hours.", "These runs were for 7 cuts of its faces together."]}}